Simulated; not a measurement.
{"formula": "MoS2", "space_group": "P6_3/mmc", "property": "point defect", "of": {"defect": "Er on Mo's site"}, "method": {"name": "HSE06 supercell at one k-point, with the atoms relaxed from where r²SCAN+rVV10 left them after a search in PBEsol, and corrected for its size, with r²SCAN+rVV10's changes of energy in a larger supercell of 114 atoms, with the 4f electrons of Er held in the core, as many as Er³⁺ has", "program": "VASP 6.6.1, with our DFT code for the band gap and the permittivities, our DFT code for the step to the valence-band top and the gap's change on relaxing, and pydefect 0.10.1 for the correction", "known_error": "This sort of defect wasn't checked systematically, but donors' levels deeper than 0.1 eV were 0.3 eV from measured ones on average, and anion vacancies' 0.5 eV; any level at which the 4f shell of Er gains or loses an electron is missing, and so is any charge that needs one; those tests had no larger supercell and no relaxation in the hybrid. This method failed a later check on impurities of many sorts, though it would have passed without the cases in Ge. It missed 11 of 52 measured levels, and we allowed at most a fifth. With each missed one put at a band edge, it was off by 17% of the gap on average, and a guess of mid-gap by 24%. That leaves out 54 more, which it hadn't settled or hadn't been run for. Of the 33 in hosts other than Ge it missed 2, and was off by 9%, against that guess's 24%. Any check of this hybrid's levels against measurement, here or in the notes, used r²SCAN's step from the supercell's highest filled level to the valence-band top. None was repeated with the hybrid's own step, which is used here. That step is calculated in our DFT code, and is taken to be the same in VASP."}, "notes": ["Charges from +1 to −1 were calculated, in a supercell of 54 atoms whose images lie 9.5 Å apart. There, at one mean-value k-point, away from Γ, VASP relaxed 13 defect structures with PBEsol, and then, with r²SCAN+rVV10, the best at each charge that the defect held. A relaxation stops, often at its first step in the second functional, once it is predicted to gain under 4 meV more in the first or 8 meV in the second, and that gain is counted. One that runs out of steps may have up to 50 meV left. The size correction (after Kumagai and Oba) uses a static permittivity of 5.8 to 14.8 by axis.", "The 4f electrons of Er are held in the core, so any band edge, level or trapping that they would bring is left out.", "No charge more negative than −1 was calculated, though it may reach one, so a level may be missing. This Er has three valence electrons fewer than the Mo that it replaces, so the defect could take electrons as far as a charge of −3, and may well have further acceptor levels. Only the nearest neighbours are listed, so longer bonds may be left out.", "A shallow level's depth isn't the hybrid's own, since the model takes its mass and permittivity from the study in r²SCAN."], "caution": "Some of these results are doubtful; see the notes after them.", "values": {"host_band_gap_eV": 1.33, "stable_charges": [0, -1], "further_charges_may_be_stable": true, "transition_levels": [{"charges": "0/-1", "above_valence_band_eV": 0.09, "below_conduction_band_eV": 1.24, "kind": "shallow acceptor"}]}, "structure": {"cell": {"a": 3.173, "c": 12.435}, "sites": [["Mo", "2c", "1/3", "2/3", 0.25], ["S", "4f", "1/3", "2/3", 0.6249]], "relaxed_in": "r²SCAN+rVV10", "starting_structure": "a measured one from the Crystallography Open Database"}, "ground_state": {"method": "r²SCAN+rVV10", "program": "our DFT code", "energy_above_hull_meV_per_atom": 0, "magnetic_order": "none"}, "notes_on_the_results": {"notes": ["VASP then relaxed the perfect cell and three of the defect's structures in HSE06, on the same lattice but without dispersion forces. The perfect cell's atoms moved by up to 0.02 Å, which gained 0.19 eV, and the defect's structures were given the same moves beforehand. The valence-band top is the perfect cell's highest level, moved by HSE06's own step from its k-point to the true top. The gap of 1.33 eV is HSE06's by our DFT code on r²SCAN's structure, less the 0.14 eV by which relaxing narrowed it in the crystal's own cell. The step from the perfect cell's highest filled level to the valence-band top is 0.36 eV, by two HSE06 runs in our DFT code: the relaxed perfect supercell at its one k-point, and the crystal's own cell on a k-mesh, with its atoms given that part of the supercell's moves which keeps the crystal's symmetry. Having only one k-point shifts that level, usually downwards through the exact exchange, and counting the step from it cancels that error.", "With r²SCAN+rVV10, VASP also relaxed the states that are stable or nearly so in a larger supercell, of 114 atoms whose images lie 13.8 Å apart, and corrected them likewise. That changed their energies by −0.32 eV at 0 and −0.39 eV at −1. HSE06 wasn't run in that cell, and its energies at those charges are given the same changes.", "As the Fermi level rises through the gap, the defect's charge goes from 0 to −1. (0/−1) is shallow: no deeper state of its hole was found, and a hydrogen-like model with a calculated band mass of 0.74 free-electron masses binds it by roughly 0.086 eV. No positive state was found to be stable in the gap.", "Counting from the valence-band top, the study from r²SCAN+rVV10's energies, in HSE06's gap of 1.47 eV on r²SCAN's structure, has (0/−1) at 0.15 eV.", "At a charge of −1, it has 6 S at 2.55 Å, where Mo had 6 S at 2.39 Å.", "In HSE06 some of the charge is in a band at a charge of +1, so that state is left out.", "The defect's own relaxation in HSE06 gained 0.02 eV at 0 and 0.00 eV at −1.", "In r²SCAN another spin lay about as low at a charge of −1. The hybrid wasn't run with that spin, so such a charge may be more stable than it seems here.", "The functionals r²SCAN+rVV10 and HSE06 agree that this defect can turn negative (an acceptor level), and that it is stable at a charge of 0 and −1. A level counts here however deep it is, and needn't dope the crystal. Further charges may be stable in each. The one level that can be compared is (0/−1): r²SCAN+rVV10 and HSE06 put it 10% and 7% of the way up their gaps, and differ by 3% of the gap. In HSE06 it is taken as shallow, with a hydrogen-like model's depth. These results aren't independent: the hybrid starts from r²SCAN+rVV10's structures and spins and tries no other charge, and r²SCAN+rVV10 takes HSE06's band edges. The defect wasn't calculated in DD-RSH-CAM.", "At least one of VASP's SCFs in the hybrid diverged. Our script discards such an SCF and tries again, with gentler mixing or else by direct minimisation (ALGO = All), which the inputs here may not show. A retry can fail too, or end in an electronic state that isn't the lowest.", "The remaining notes are on the crystal's structure and ground state.", "At its size, the gap in r²SCAN+rVV10 is typically 20 to 40% too narrow, by our tests, and can be under half the real one."]}, "run_times": {"this_property": ["Our DFT code, r²SCAN single point, 2 runs (6 atoms): 4 s (98 k-points) and 9 s (432 k-points) on 4 vCPUs (Intel Xeon).", "Our DFT code, r²SCAN single point with band energies, 4 runs (6 atoms): from 7 s (98 k-points, bands at 8 k-points) to 11 s (98 k-points, bands at 79 k-points) on 4 vCPUs (Intel Xeon), summing to 34 s.", "Our DFT code, HSE06 single point with band energies (6 atoms, 243 k-points, bands at 4 k-points): 47 s on 16 vCPUs (Intel Xeon).", "Our DFT code, r²SCAN DFPT Γ-point phonons, permittivity and Born charges with their ground state (6 atoms, 243 k-points, further k-points of its own for the field's response): 12 s on 16 vCPUs (Intel Xeon).", "pydefect, finite-size charge corrections, 17 runs: 2 to 3 s each on 4 vCPUs (Intel Xeon), summing to 35 s.", "Our DFT code, HSE06 single point of the perfect supercell for the step to the valence-band top (54 atoms, 1 k-point): 14 s on 16 vCPUs (Intel Xeon).", "Our DFT code, HSE06 single point with band edges, on the relaxed atoms, for the step to the valence-band top (6 atoms, 162 k-points): 8 s on 16 vCPUs (Intel Xeon).", "Our DFT code, HSE06 single point with band edges for the step to the valence-band top (6 atoms, 162 k-points): 7 s on 16 vCPUs (Intel Xeon).", "Its runs, timed or not, include those on the perfect crystal, and the semilocal search for the defect's structures."]}}